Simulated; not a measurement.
{"formula": "SrCu6P2", "space_group": "P4/mmm", "property": "shifts of the vibrations at Γ with pressure", "method": {"name": "harmonic modes at Γ, from force constants by perturbation theory in r²SCAN, in cells with 2% less and more volume, with the shape and atoms relaxed", "program": "The DFT code, with our own scripts for the modes and their slopes", "known_error": "In our only test on a metal, Sb, the slope was nearly twice the measured one, while in 14 insulators without moments, half of 62 measured slopes, all under 10 cm⁻¹ per GPa, were met within 0.4."}, "notes": ["A Grüneisen parameter is −d ln ν/d ln V, and a slope is that times the frequency over the bulk modulus, both at zero pressure and 0 K.", "In our tests, two codes' Grüneisen parameters differed by up to 0.15 for lines above 170 cm⁻¹, and mostly by up to 0.4 for those from 90 to 150, and none under 90 was compared. For a line near 90 cm⁻¹ that pressure softens fast, they were −5.9 and −4.4.", "In our tests on 20 non-magnetic metals in r²SCAN, 1.5 times the k-points along each axis changed the highest line's Grüneisen parameter by 3% or less in 18, and by 10 and 14% in the other two.", "The k-points can move a metal's low modes far: in our tests a denser mesh raised one by half in one metal, and made a large imaginary one real in another."], "caution": "Some of these results are doubtful; see the notes after them.", "structure": {"cell": {"a": 4.009, "c": 8.459}, "sites": [["Sr", "1a", 0, 0, 0], ["Cu", "1b", 0, 0, 0.5], ["Cu", "1d", 0.5, 0.5, 0.5], ["Cu", "4i", 0, 0.5, 0.3225], ["P", "2h", 0.5, 0.5, 0.1939]], "relaxed_in": "r²SCAN", "starting_structure": "a calculated one, made by putting other elements into a structure from the Materials Project or the Crystallography Open Database and relaxing it with the learned potential PET-OMat"}, "values": {"highest_mode_slope_cm-1_per_GPa": 4.5, "highest_mode_gruneisen_parameter": 1.14, "least_gruneisen_parameter_of_modes_from_50_cm-1": 0.74, "modes": [{"frequency_cm-1": 53, "symmetry": "Eu", "allowed_in": "infrared", "gruneisen_parameter": 5.0, "slope_cm-1_per_GPa": 3.2, "kinetic_energy_and_motion": "Cu 90%"}, {"frequency_cm-1": 92, "symmetry": "Eu", "allowed_in": "infrared", "gruneisen_parameter": 4.0, "slope_cm-1_per_GPa": 4.4, "kinetic_energy_and_motion": "Sr 82%, Cu 18%"}, {"frequency_cm-1": 112, "symmetry": "Eg", "allowed_in": "Raman", "gruneisen_parameter": 1.7, "slope_cm-1_per_GPa": 2.3, "kinetic_energy_and_motion": "Cu 71%, P 29%"}, {"frequency_cm-1": 122, "symmetry": "A2u", "allowed_in": "infrared", "gruneisen_parameter": 3.1, "slope_cm-1_per_GPa": 4.5, "kinetic_energy_and_motion": "Sr 82%, Cu 15%"}, {"frequency_cm-1": 124, "symmetry": "Eg", "allowed_in": "Raman", "gruneisen_parameter": 1.7, "slope_cm-1_per_GPa": 2.5, "kinetic_energy_and_motion": "Cu 96%"}, {"frequency_cm-1": 139, "symmetry": "A1g", "allowed_in": "Raman", "gruneisen_parameter": 1.2, "slope_cm-1_per_GPa": 2.0, "kinetic_energy_and_motion": "Cu 89%"}, {"frequency_cm-1": 145, "symmetry": "B1g", "allowed_in": "Raman", "gruneisen_parameter": 1.8, "slope_cm-1_per_GPa": 3.1, "kinetic_energy_and_motion": "Cu 100%"}, {"frequency_cm-1": 152, "symmetry": "B2u", "allowed_in": "neither Raman nor infrared", "gruneisen_parameter": 1.6, "slope_cm-1_per_GPa": 2.9, "kinetic_energy_and_motion": "Cu 100%"}, {"frequency_cm-1": 168, "symmetry": "A2u", "allowed_in": "infrared", "gruneisen_parameter": 1.3, "slope_cm-1_per_GPa": 2.6, "kinetic_energy_and_motion": "Cu 96%"}, {"frequency_cm-1": 181, "symmetry": "Eu", "allowed_in": "infrared", "gruneisen_parameter": 1.42, "slope_cm-1_per_GPa": 3.1, "kinetic_energy_and_motion": "Cu 81%, P 17%"}, {"frequency_cm-1": 193, "symmetry": "Eu", "allowed_in": "infrared", "gruneisen_parameter": 1.51, "slope_cm-1_per_GPa": 3.5, "kinetic_energy_and_motion": "Cu 99%"}, {"frequency_cm-1": 212, "symmetry": "A2u", "allowed_in": "infrared", "gruneisen_parameter": 1.34, "slope_cm-1_per_GPa": 3.4, "kinetic_energy_and_motion": "Cu 97%; stretches Cu–P"}, {"frequency_cm-1": 250, "symmetry": "A2u", "allowed_in": "infrared", "gruneisen_parameter": 0.97, "slope_cm-1_per_GPa": 2.9, "kinetic_energy_and_motion": "P 79%, Cu 21%; stretches Cu–P"}, {"frequency_cm-1": 267, "symmetry": "A1g", "allowed_in": "Raman", "gruneisen_parameter": 0.74, "slope_cm-1_per_GPa": 2.4, "kinetic_energy_and_motion": "P 89%; stretches Cu–P"}, {"frequency_cm-1": 327, "symmetry": "Eu", "allowed_in": "infrared", "gruneisen_parameter": 1.16, "slope_cm-1_per_GPa": 4.6, "kinetic_energy_and_motion": "P 60%, Cu 40%; stretches Cu–P"}, {"frequency_cm-1": 329, "symmetry": "Eg", "allowed_in": "Raman", "gruneisen_parameter": 1.14, "slope_cm-1_per_GPa": 4.5, "kinetic_energy_and_motion": "P 66%, Cu 34%; stretches Cu–P"}], "bulk_modulus_GPa": 83, "percent_change_of_axes_for_1_percent_of_volume": {"a": 0.31, "c": 0.38}}, "ground_state": {"method": "r²SCAN", "program": "dft", "energy_above_hull_meV_per_atom": 8, "magnetic_order": "none"}, "notes_on_the_results": {"notes": ["In frozen waves, with the same functional and other k-points, the mode nearest to the one at 267 cm⁻¹ lies at 254, so that frequency is doubtful.", "If it's really a metal, free electrons largely hide the infrared lines.", "A separate calculation of its harmonic spectrum, by frozen waves, found no imaginary mode at its own wavevectors."]}, "run_times": {"this_property": ["r²SCAN relaxation in a fixed cell, 5 runs (9 atoms, 648 k-points): from 5 s (1 step) to 9 s (4 steps) on 16 vCPUs (AMD EPYC), summing to 36 s.", "r²SCAN DFPT Γ-point phonons with their ground state, 3 runs (9 atoms, 648 k-points): 7.3 to 8.7 min each on 16 vCPUs (AMD EPYC), summing to 24 min.", "Together these used 6.6 vCPU-hours."]}}